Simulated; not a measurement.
{"material": "amorphous SiO₂/largely crystalline HfO₂ with an oxide layer of 75% Pb and 25% Ta", "family": "dipole layers between amorphous silica and largely crystalline hafnia", "design": {"dopant": "Pb", "codopant": "Ta", "share": 25}, "added_cations_1e14_per_cm2": {"Pb": 5.44, "Ta": 1.81}, "method": "Learned potentials made this structure. NEP89 quenched the two films, and PET-MAD relaxed them, and then, with every mass set to 25 u, melted the middle of the stack at 5000 K, held it at 3200 K for 4.5 ps, cooled it to 1400 K in 9 ps and then to 100 K, and relaxed it. r²SCAN at 500 eV (PAW, Γ point, dipole correction) then relaxed it for up to 12 steps, towards 0.12 eV/Å. Atoms tagged 0 stayed where the potentials put them, and those tagged 2 moved as one body. The undoped stacks' and crystalline oxides' values were calculated beforehand in the DFT code, with the same PAW files. A threshold shift is the vacuum step of a blank, which is the same stack with a layer of HfO₂, less this stack's.", "check_against_measurements": "This method missed its check: for six elements, differences between mean shifts were 0.32 V off, where 0.25 was allowed and predicting no change gives 0.44. That supports a large change's direction, and not its size. The other quantities are unchecked. No measured shift was compared for Pb.", "limits": "There is no silicon channel, gate metal or fixed charge, and the layer was put at the interface by hand. The potentials have no explicit long-range electrostatics. PET-MAD's energies favour large dipoles more than r²SCAN's do, so it probably exaggerates differences between layers. The slab's free faces can set its gap. The melt's height is fixed by an assumed volume for each oxide, which the added thickness mostly repeats.", "note": "This is one small glass. Its step scatters from glass to glass by 0.6 to 1.2 V, depending on the layer, so only the mean of many is a prediction. A state's shares are as the DFT code divides it among the atoms, and another division would give other shares.", "zero_of_the_shifts": "The blank only adds HfO₂ to HfO₂, which should shift nothing, yet its vacuum step lies 0.26 ± 0.05 V from that of the stack with no layer, for an unknown cause. So the zero of these shifts is unsure by about that much, and those from the blank were mostly more negative than the measured ones.", "threshold_shift_of_all_cells_V": {"mean": -0.718, "standard_error": 0.073, "cells": 128, "mean_from_the_stack_with_no_layer": -0.453}, "r2SCAN": {"vacuum_step_hafnia_less_silica_eV": -0.888, "slab_gap_eV": 3.761, "highest_filled_state_shares": {"Si": 0.0, "O": 0.96, "Hf": 0.04, "Pb": 0.0, "Ta": 0.0}, "lowest_empty_state_shares": {"Si": 0.0, "O": 0.36, "Hf": 0.11, "Pb": 0.08, "Ta": 0.46}, "threshold_shift_V": -0.978, "largest_force_left_eV_per_angstrom": 0.108, "dopants": {"Pb": {"effective_coordination_number": 3.64, "oxygen_bond_angstrom": 2.348, "share_of_its_oxygens_on_Si": 0.76, "share_of_its_oxygens_on_Hf": 0.41}, "Ta": {"effective_coordination_number": 5.73, "oxygen_bond_angstrom": 1.974, "share_of_its_oxygens_on_Si": 0.1, "share_of_its_oxygens_on_Hf": 0.9}}, "Si_O_Si_bridges": 40, "oxygens_on_one_Si": 16, "O_O_bonds": 0}, "structure_from_the_learned_potentials": {"cell_angstrom": [10.5, 10.5, 30.0], "elements": "Si O O O O Si O Si O O O O O O O O Si O O O O Si Si O Si Si Si Si O O O O O O O O O Si O O O Si Si O O O Si O Si Si Si Si O O Si O O O O O O O Si Si O O Si Si O Si O O O O O O O Hf O O O O O O Hf Hf Hf Hf Hf Hf Hf O O Hf Hf Hf Hf Hf Hf Hf Hf Hf Hf O O O O O Hf O O O Hf O O Hf O O O O O O O O O O O O O Hf O O Hf O O O O O Hf O O O O O O O Pb Pb O O O O O Pb Ta Pb Pb O O O O Pb Ta", "tags": "0000011001100101111111111000100010000001101111100111010010010100111111102211121211121211122221211111122122122111212211122212221222112222111221121111111111111111111", "positions_angstrom": [[9.438, 1.567, 7.505], [3.667, 6.087, 7.664], [10.252, 8.343, 5.885], [7.912, 2.169, 7.658], [0.241, 3.894, 8.786], [0.639, 9.189, 11.759], [7.563, 9.409, 12.949], [0.986, 3.529, 7.413], [6.335, 0.138, 7.42], [5.132, 3.111, 13.648], [7.064, 5.538, 18.638], [3.45, 8.221, 9.188], [4.907, 9.695, 5.528], [1.232, 2.427, 10.701], [9.073, 8.654, 8.384], [2.759, 3.94, 12.777], [2.691, 5.409, 12.068], [3.791, 4.911, 18.982], [4.22, 5.696, 11.582], [4.358, 0.352, 11.167], [2.202, 9.518, 12.071], [5.642, 6.27, 11.113], [7.203, 6.89, 17.676], [3.038, 3.094, 15.158], [0.606, 3.932, 10.398], [6.342, 1.71, 7.775], [2.511, 9.424, 8.598], [1.383, 8.343, 6.088], [10.37, 8.763, 13.129], [2.467, 2.821, 7.535], [5.47, 8.047, 7.468], [5.261, 2.635, 6.959], [6.499, 1.767, 11.862], [9.355, 0.16, 6.724], [1.267, 4.969, 6.739], [10.402, 2.577, 6.649], [9.43, 6.233, 9.125], [3.481, 10.419, 5.94], [10.253, 1.352, 8.899], [1.87, 10.49, 9.607], [5.514, 6.458, 9.488], [2.72, 5.62, 6.418], [3.502, 10.416, 12.498], [9.663, 4.095, 11.124], [5.887, 1.75, 9.348], [6.905, 5.3, 11.372], [3.541, 2.842, 13.627], [7.583, 8.795, 6.139], [6.082, 9.27, 6.604], [5.844, 0.846, 10.709], [7.139, 8.801, 11.526], [9.454, 7.723, 9.668], [2.229, 6.995, 5.654], [10.488, 0.162, 11.32], [9.071, 9.065, 6.795], [2.196, 9.582, 5.369], [9.662, 9.809, 15.568], [1.453, 8.596, 7.694], [3.56, 4.339, 5.752], [8.316, 7.964, 10.811], [3.37, 10.364, 7.58], [0.333, 8.194, 10.502], [4.518, 7.212, 8.477], [3.714, 2.834, 6.438], [0.186, 7.284, 15.394], [1.682, 5.074, 10.8], [0.141, 8.754, 14.765], [6.552, 2.375, 13.383], [3.11, 1.346, 13.188], [0.722, 1.006, 10.125], [6.715, 9.996, 10.496], [3.457, 1.497, 5.508], [0.27, 9.776, 22.604], [3.774, 2.002, 22.812], [7.09, 10.399, 19.278], [2.157, 9.714, 17.551], [5.49, 5.687, 20.923], [7.273, 0.53, 24.193], [7.716, 7.876, 18.93], [7.269, 9.776, 22.606], [2.064, 2.748, 20.951], [0.41, 1.701, 15.212], [1.812, 0.278, 20.454], [5.521, 6.937, 24.624], [8.916, 4.141, 19.098], [3.772, 0.529, 24.192], [0.218, 1.59, 20.507], [7.219, 6.544, 20.738], [0.156, 6.71, 20.414], [2.021, 8.368, 23.089], [9.022, 3.121, 23.108], [9.02, 4.495, 24.578], [2.022, 1.68, 24.628], [10.03, 5.737, 16.588], [5.521, 8.367, 23.088], [9.048, 9.446, 19.464], [2.303, 9.119, 19.388], [7.35, 1.52, 20.564], [5.604, 8.916, 19.107], [3.647, 1.381, 20.621], [3.616, 6.227, 20.55], [7.27, 5.787, 24.203], [3.77, 5.787, 24.202], [10.144, 0.416, 18.502], [9.02, 6.936, 24.624], [5.52, 9.741, 24.556], [8.94, 5.511, 20.703], [2.019, 4.495, 24.577], [5.522, 3.119, 23.109], [5.836, 7.706, 17.402], [1.58, 9.475, 15.005], [0.324, 8.392, 19.209], [0.271, 5.786, 24.202], [3.606, 2.454, 18.944], [3.769, 4.527, 22.623], [0.272, 0.53, 24.192], [0.244, 3.206, 19.285], [9.116, 0.348, 20.861], [5.49, 2.088, 21.064], [0.27, 4.528, 22.622], [5.521, 4.495, 24.577], [7.272, 4.529, 22.622], [2.014, 7.728, 21.014], [0.271, 2.005, 22.813], [9.024, 9.74, 24.557], [2.02, 6.936, 24.622], [10.105, 5.953, 18.591], [3.771, 7.25, 22.807], [0.27, 7.25, 22.805], [9.021, 8.366, 23.089], [8.195, 6.664, 16.459], [8.969, 2.8, 20.973], [2.023, 3.119, 23.108], [9.022, 1.679, 24.63], [7.271, 7.25, 22.806], [7.273, 2.005, 22.814], [3.823, 7.724, 19.211], [7.27, 2.85, 19.086], [0.742, 0.299, 16.769], [5.524, 1.679, 24.631], [2.022, 9.742, 24.557], [1.737, 5.31, 20.201], [9.023, 8.055, 21.024], [3.766, 9.775, 22.604], [9.132, 4.036, 17.143], [5.908, 7.741, 11.766], [5.518, 3.738, 17.914], [3.07, 7.753, 14.704], [5.894, 8.241, 20.913], [2.191, 6.597, 13.0], [1.585, 4.643, 17.29], [4.32, 9.504, 13.555], [6.81, 1.173, 14.456], [9.169, 0.955, 13.68], [2.159, 3.785, 18.946], [6.296, 9.527, 14.741], [8.045, 4.611, 9.44], [7.867, 3.286, 13.518], [0.246, 4.545, 15.023], [4.192, 10.269, 19.524], [1.559, 2.114, 17.426], [8.725, 5.21, 12.906], [1.296, 3.24, 15.848]]}, "structure_after_r2SCAN": {"cell_angstrom": [10.5, 10.5, 30.0], "elements": "Si O O O O Si O Si O O O O O O O O Si O O O O Si Si O Si Si Si Si O O O O O O O O O Si O O O Si Si O O O Si O Si Si Si Si O O Si O O O O O O O Si Si O O Si Si O Si O O O O O O O Hf O O O O O O Hf Hf Hf Hf Hf Hf Hf O O Hf Hf Hf Hf Hf Hf Hf Hf Hf Hf O O O O O Hf O O O Hf O O Hf O O O O O O O O O O O O O Hf O O Hf O O O O O Hf O O O O O O O Pb Pb O O O O O Pb Ta Pb Pb O O O O Pb Ta", "tags": "0000011001100101111111111000100010000001101111100111010010010100111111102211121211121211122221211111122122122111212211122212221222112222111221121111111111111111111", "positions_angstrom": [[9.438, 1.567, 7.505], [3.667, 6.087, 7.664], [10.252, 8.343, 5.885], [7.912, 2.169, 7.658], [0.241, 3.894, 8.786], [0.586, 9.142, 11.733], [7.485, 9.364, 12.946], [0.986, 3.529, 7.413], [6.335, 0.138, 7.42], [5.039, 3.089, 13.678], [6.763, 5.138, 18.394], [3.45, 8.221, 9.188], [4.907, 9.695, 5.528], [1.207, 2.406, 10.712], [9.073, 8.654, 8.384], [2.697, 3.938, 12.788], [2.647, 5.39, 12.045], [3.461, 4.528, 18.744], [4.18, 5.657, 11.57], [4.307, 0.232, 11.105], [2.138, 9.468, 12.075], [5.604, 6.228, 11.103], [6.896, 6.506, 17.455], [2.879, 2.93, 15.116], [0.576, 3.904, 10.398], [6.342, 1.71, 7.775], [2.511, 9.424, 8.598], [1.383, 8.343, 6.088], [10.245, 8.648, 13.03], [2.467, 2.821, 7.535], [5.47, 8.047, 7.468], [5.261, 2.635, 6.959], [6.362, 1.707, 11.876], [9.355, 0.16, 6.724], [1.267, 4.969, 6.739], [10.402, 2.577, 6.649], [9.43, 6.233, 9.125], [3.481, 10.419, 5.94], [10.253, 1.352, 8.899], [1.858, 10.48, 9.609], [5.502, 6.442, 9.482], [2.72, 5.62, 6.418], [3.452, 10.358, 12.456], [9.622, 4.053, 11.097], [5.859, 1.719, 9.344], [6.857, 5.252, 11.35], [3.455, 2.795, 13.596], [7.583, 8.795, 6.139], [6.082, 9.27, 6.604], [5.781, 0.79, 10.686], [7.093, 8.757, 11.513], [9.434, 7.717, 9.662], [2.229, 6.995, 5.654], [10.45, 0.126, 11.303], [9.071, 9.065, 6.795], [2.196, 9.582, 5.369], [9.45, 9.568, 15.485], [1.453, 8.596, 7.694], [3.56, 4.339, 5.752], [8.288, 7.946, 10.8], [3.37, 10.364, 7.58], [0.319, 8.176, 10.455], [4.518, 7.212, 8.477], [3.714, 2.834, 6.438], [-0.092, 7.039, 15.258], [1.653, 5.047, 10.78], [-0.066, 8.525, 14.667], [6.447, 2.337, 13.384], [3.062, 1.321, 13.069], [0.704, 0.986, 10.13], [6.693, 9.964, 10.486], [3.457, 1.497, 5.508], [-0.055, 9.278, 22.394], [3.45, 1.504, 22.602], [6.782, 9.985, 19.077], [1.898, 9.434, 17.446], [5.175, 5.22, 20.677], [6.948, 0.032, 23.983], [7.388, 7.475, 18.724], [6.944, 9.278, 22.396], [1.751, 2.339, 20.71], [0.28, 1.426, 15.066], [1.518, -0.125, 20.323], [5.196, 6.439, 24.414], [8.611, 3.736, 18.856], [3.448, 0.03, 23.981], [-0.115, 1.167, 20.264], [6.897, 6.09, 20.515], [-0.162, 6.301, 20.214], [1.696, 7.869, 22.878], [8.697, 2.622, 22.898], [8.695, 3.996, 24.367], [1.698, 1.182, 24.418], [9.763, 5.426, 16.404], [5.197, 7.869, 22.878], [8.732, 9.04, 19.297], [2.001, 8.731, 19.248], [7.032, 1.118, 20.331], [5.293, 8.492, 18.907], [3.349, 0.976, 20.414], [3.309, 5.814, 20.328], [6.946, 5.289, 23.993], [3.446, 5.289, 23.992], [9.883, 0.086, 18.392], [8.696, 6.438, 24.413], [5.195, 9.243, 24.345], [8.627, 5.071, 20.494], [1.694, 3.996, 24.367], [5.198, 2.621, 22.899], [5.526, 7.32, 17.167], [1.372, 9.241, 14.947], [0.021, 8.021, 19.038], [-0.054, 5.288, 23.991], [3.354, 2.065, 18.764], [3.445, 4.029, 22.413], [-0.052, 0.032, 23.981], [-0.081, 2.844, 19.105], [8.788, -0.079, 20.694], [5.189, 1.695, 20.856], [-0.054, 4.03, 22.412], [5.196, 3.997, 24.367], [6.947, 4.031, 22.412], [1.699, 7.301, 20.816], [-0.053, 1.507, 22.603], [8.7, 9.241, 24.346], [1.695, 6.438, 24.412], [9.758, 5.619, 18.394], [3.447, 6.752, 22.596], [-0.054, 6.752, 22.595], [8.697, 7.868, 22.878], [7.903, 6.302, 16.243], [8.644, 2.367, 20.747], [1.699, 2.621, 22.898], [8.698, 1.181, 24.42], [6.946, 6.752, 22.595], [6.949, 1.507, 22.604], [3.505, 7.323, 19.003], [6.976, 2.435, 18.831], [0.518, 0.028, 16.652], [5.2, 1.181, 24.42], [1.698, 9.244, 24.346], [1.42, 4.909, 20.02], [8.692, 7.618, 20.807], [3.442, 9.277, 22.393], [8.904, 3.678, 16.892], [5.87, 7.696, 11.76], [5.199, 3.347, 17.668], [3.009, 7.695, 14.664], [5.562, 7.772, 20.697], [2.127, 6.589, 12.95], [1.24, 4.347, 17.157], [4.242, 9.488, 13.567], [6.695, 1.132, 14.45], [9.017, 0.86, 13.558], [1.86, 3.368, 18.778], [6.221, 9.486, 14.751], [8.022, 4.628, 9.403], [7.768, 3.233, 13.472], [0.045, 4.278, 14.8], [3.906, 9.85, 19.372], [1.32, 1.853, 17.299], [8.68, 5.144, 12.89], [1.083, 3.014, 15.688]]}, "run_times": ["melt and quench of 2 cells with the learned potential PET-MAD, 64 runs (163 atoms): 2,686 to 6,185 s each on 4 vCPUs (AMD EPYC).", "r²SCAN relaxation, 128 runs (163 atoms): 104 to 767 s each on 16 vCPUs (AMD EPYC, Intel Xeon).", "HSE06 single point, 4 runs (163 atoms): 394 to 766 s each on 16 vCPUs (AMD EPYC, Intel Xeon)."]}